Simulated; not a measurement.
{"formula": "Li3YBi2", "space_group": "P-3m1", "property": "Seebeck coefficient against doping and temperature", "of": {"carriers": "electrons"}, "method": {"name": "Boltzmann equation at a constant relaxation time, on HSE06's bands with spin–orbit coupling, as our own script fitted them to its levels and r²SCAN's", "program": "The DFT code and BoltzTraP2 26.3.1", "known_error": "In our tests on five undoped semimetals at 300 K, it had the wrong sign in two, and missed the measured coefficients by 8 to 79 μV/K, while it gave another, Fe₂VAl, a false gap of about 1 eV. In later tests with the DFT code on ScAs and WSi₂, whose bands overlap by over 1 eV, it had the right signs, and missed their small coefficients by up to 7 μV/K. Our only test on a doped crystal whose bands overlap by over 0.1 eV in r²SCAN was Cu₃SbSe₄, which is really a semiconductor, and there it missed measured coefficients by up to 370 μV/K."}, "notes": ["BoltzTraP2 interpolated the bands from 676 k-points that symmetry leaves distinct, and misses further points near the edges by about 1 meV.", "Each mass is that of one parabolic band with as many electrons and the same conductivity or Seebeck coefficient. Those are of the electrons alone, and count the undoped crystal's own among them.", "The values without an axis are for grains of all orientations side by side.", "While one sign of carrier conducts, the coefficient depends on how the relaxation time changes with energy, and not on its length. The second set of values has scattering in proportion to the density of states, which in doped crystals missed measurements by more, nearly always falling short, and sometimes had the wrong sign. Among undoped semimetals it had the measured sign in CoSi, NbP, NbAs, TaAs and ScAs, but on r²SCAN's bands not in Fe₂VAl.", "Doping only moves the Fermi level in the static crystal's bands, which is crude at 10²¹ per cm³. Phonon drag and polarons are left out, and whether the crystal can be so doped or so heated isn't calculated."], "caution": "Some of these results are doubtful; see the notes after them.", "structure": {"cell": {"a": 4.633, "c": 7.323}, "sites": [["Li", "1a", 0, 0, 0], ["Li", "2d", "1/3", "2/3", 0.1478], ["Y", "1b", 0, 0, 0.5], ["Bi", "2d", "1/3", "2/3", 0.7472]], "relaxed_in": "r²SCAN", "starting_structure": "a calculated one from the Materials Project"}, "values": {"net_doping_per_cm3": [1e+18, 1e+19, 1e+20, 1e+21], "seebeck_coefficient_microvolt_per_K": {"300 K": [-19, -20, -27, -40], "600 K": [-24, -26, -42, -70], "900 K": [-24, -26, -44, -90]}, "seebeck_coefficient_with_scattering_by_density_of_states_microvolt_per_K": {"300 K": [43, 41, 24, -2], "600 K": [70, 70, 64, -5], "900 K": [68, 69, 71, 12]}, "seebeck_coefficient_by_axis_microvolt_per_K": {"a": {"300 K": [-31, -32, -41, -48], "600 K": [-46, -48, -67, -84], "900 K": [-50, -53, -75, -107]}, "c": {"300 K": [1, 1, -1, 9], "600 K": [14, 13, 9, 12], "900 K": [29, 29, 25, 16]}}, "conductivity_over_relaxation_time_1e18_per_ohm_m_s": {"300 K": [25, 25, 28, 64], "600 K": [28, 28, 30, 64], "900 K": [32, 32, 34, 65]}, "conductivity_over_relaxation_time_by_axis_1e18_per_ohm_m_s": {"a": {"300 K": [23, 23, 27, 82], "600 K": [27, 27, 30, 83], "900 K": [32, 32, 35, 83]}, "c": {"300 K": [29, 29, 29, 27], "600 K": [30, 30, 29, 27], "900 K": [32, 32, 31, 27]}}, "undoped_seebeck_coefficient_microvolt_per_K": {"300 K": -18, "600 K": -24, "900 K": -24}, "undoped_seebeck_coefficient_with_scattering_by_density_of_states_microvolt_per_K": {"300 K": 43, "600 K": 70, "900 K": 68}, "undoped_seebeck_coefficient_by_axis_microvolt_per_K": {"a": {"300 K": -31, "600 K": -46, "900 K": -50}, "c": {"300 K": 1, "600 K": 14, "900 K": 29}}, "undoped_conductivity_over_relaxation_time_1e18_per_ohm_m_s": {"300 K": 25, "600 K": 28, "900 K": 32}, "undoped_conductivity_over_relaxation_time_by_axis_1e18_per_ohm_m_s": {"a": {"300 K": 23, "600 K": 27, "900 K": 32}, "c": {"300 K": 29, "600 K": 30, "900 K": 32}}, "undoped_carriers_of_each_sign_per_cm3": {"300 K": 1.2e+20, "600 K": 1.4e+20, "900 K": 1.8e+20}, "fermi_level_above_the_conduction_band_bottom_eV": {"300 K": [0.08, 0.08, 0.11, 0.28], "600 K": [0.06, 0.06, 0.09, 0.27], "900 K": [0.03, 0.04, 0.07, 0.25]}, "conductivity_mass_in_electron_masses": {"300 K": [0.38, 0.38, 0.39, 0.49], "600 K": [0.41, 0.41, 0.42, 0.5], "900 K": [0.45, 0.45, 0.46, 0.52]}, "seebeck_mass_in_electron_masses": {"300 K": [1.0, 1.0, 1.1, 1.6], "600 K": [1.2, 1.2, 1.2, 1.6], "900 K": [1.3, 1.3, 1.3, 1.5]}, "highest_power_factor_over_relaxation_time_1e10_W_per_m_K2_s": {"300 K": 10, "600 K": 31, "900 K": 52}, "doping_at_that_power_factor_per_cm3": {"300 K": 1e+21, "600 K": 1e+21, "900 K": 1e+21}, "seebeck_coefficient_at_that_power_factor_microvolt_per_K": {"300 K": -40, "600 K": -70, "900 K": -90}, "overlap_of_these_bands_eV": 0.49}, "ground_state": {"method": "r²SCAN", "program": "dft", "energy_above_hull_meV_per_atom": 0, "magnetic_order": "none"}, "notes_on_the_results": {"notes": ["The bands are r²SCAN's, corrected by a fit to HSE06's own levels at 48 k-points. Near the edges the fit misses a point that is left out of it by about 4 meV, on average.", "The bands have an overlap of 0.49 eV, against an overlap of 0.51 eV in r²SCAN with spin–orbit coupling. A narrow gap or an overlap can change much with the method, and these results with it.", "Within 0.3 eV of their bottom, the conduction bands have minima at L (3 valleys). Valleys with a barrier of under 15 meV between them count as one.", "If the real crystal has a gap, even HSE06 may leave it too narrow or closed, since the structure was relaxed without one, which can move the bonds that set it.", "The undoped crystal's own electrons and holes change the coefficient by 10 μV/K or more up to 10²⁰ per cm³ at 300 K, up to 10²¹ at 600 K and up to 10²¹ at 900 K, and the second set's often at heavier doping and lower temperature too. Those values hang on the overlap, and on giving electrons and holes the same relaxation time.", "The undoped values hang on the overlap, and the coefficient above all on the assumption that electrons and holes have the same relaxation time. At 300, 600 and 900 K the two sets disagree even in its sign, so the bands alone don't settle it.", "The highest power factor is sought among the dopings of 10¹⁷ to 10²¹ per cm³ that give the coefficient the carriers' own sign, and leave the Fermi level within 0.5 eV of the overlap. At 300, 600 and 900 K it is still rising at one of those limits. At 300, 600 and 900 K its coefficient is under 100 μV/K in size, so the carriers' own conduction of heat would leave a poor thermoelectric.", "The remaining notes are on the crystal's structure and ground state.", "The ground state's bands, in r²SCAN, touch or overlap only slightly, and that functional can close a real gap.", "Spin–orbit coupling takes the ground state's density of states at the Fermi level from 0.02 to 0.07 per eV per atom."]}, "run_times": {"this_property": ["r²SCAN+SOC single point with band energies, 9 runs (6 atoms, 450 k-points): from 5 s (bands at 12 k-points) to 24 s (bands at 234 k-points) on 16 vCPUs (AMD EPYC), summing to 1.9 min.", "Gaussian-process model of a hybrid's correction to the bands, 3 runs: 1 to 2 s each on 4 vCPUs (Intel Xeon), summing to 4 s.", "HSE06+SOC single point with band energies, 2 runs (6 atoms, 75 k-points, light settings): 69 s (bands at 20 k-points) and 71 s (bands at 16 k-points) on 16 vCPUs (AMD EPYC).", "BoltzTraP2, band interpolation and Boltzmann transport (6 atoms, 5 bands, 676 irreducible k-points): 35 s on 4 vCPUs (Intel Xeon).", "BoltzTraP2, band interpolation and search for valleys (6 atoms, 5 bands, 676 irreducible k-points): 33 s on 4 vCPUs (Intel Xeon).", "Together these used 73 vCPU-minutes."]}}